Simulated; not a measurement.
{"formula": "CrTiMoO6", "space_group": "P4_2nm", "property": "spontaneous polarisation and its reversal", "method": {"name": "r²SCAN+U (U = 1 eV on Cr, 1.4 eV on Ti and 2.7 eV on Mo), with a search for a non-polar structure from which the Berry phase could be followed, at 0 K", "program": "The DFT code, with our own scripts for that search", "known_error": "The error of these figures isn't known, since our tests against measurement counted no such run."}, "notes": ["Of three far references that were found, DFT was given only the two that a learned potential, PET-OMat, chose after relaxing each itself. No value here is the potential's.", "References were sought only in the crystal's primitive cell. An antipolar order that needs a larger cell wasn't tried, and could lie far lower, even below the crystal.", "The search can miss a real ferroelectric, as in our tests it did NaNO₂, which reverses by turning its groups.", "The remaining notes are on the crystal's structure and ground state.", "The gap in r²SCAN+U may be too narrow, but a U on Mo or W can also open a gap in a crystal that is really a metal.", "r²SCAN+U can choose the wrong magnetic order, or give one to a crystal that really has none."], "caution": "Some of these results are doubtful; see the notes after them.", "structure": {"cell": {"a": 4.568, "c": 9.087}, "sites": [["Cr", "2a", 0, 0, 0], ["Ti", "2a", 0, 0, 0.3379], ["Mo", "2a", 0, 0, 0.667], ["O", "4c", 0.1961, 0.1961, 0.4954], ["O", "4c", 0.1963, 0.1963, 0.8331], ["O", "4c", 0.2014, 0.2014, 0.1662]], "relaxed_in": "r²SCAN+U (U = 1 eV on Cr, 1.4 eV on Ti and 2.7 eV on Mo)", "starting_structure": "a calculated one from the Alexandria database"}, "values": {"spontaneous_polarisation_μC_per_cm2": null, "switching_barrier_upper_bound_meV_per_atom": null, "polar_well_depth_upper_bound_meV_per_atom": null, "ideal_switching_field_upper_bound_MV_per_cm": null}, "ground_state": {"method": "r²SCAN+U", "program": "dft", "energy_above_hull_meV_per_atom": 10, "magnetic_order": "ferromagnetic"}, "notes_on_the_results": {"notes": ["Those differ slightly, which adds to the error of any difference between the runs, and can by itself fail a check.", "This run failed a check, so its figures are only in these notes, as calculated, and aren't given as values. The non-polar structure that was found is so distant that, without a firm path to it, it says little of the polar well.", "No polarisation or barrier is given. The reference is a non-polar structure halfway to the reversed crystal, but its moments aren't the crystal's. Each atom is taken straight to a nearby place of its kind in the reversed copy, so routes on which a group turns far, and most on which layers slide, aren't tried.", "Relaxed with its symmetry held, the reference has space group P-1, and came out 259 meV per atom above the crystal.", "With its own axes and origin, it has a = 5.057 Å, b = 5.47 Å, c = 7.619 Å, alpha = 89.56°, beta = 89.79° and gamma = 87.43°, with Cr at 2i (0.1128, 0.323, 0.7472), Ti at 1a (0, 0, 0), Ti at 1h (0.5, 0.5, 0.5), Mo at 1b (0, 0, 0.5), Mo at 1e (0.5, 0.5, 0), O at 2i (0.0025, 0.0461, 0.2527), O at 2i (0.1685, 0.6744, 0.4352), O at 2i (0.1817, 0.6761, 0.0655), O at 2i (0.3013, 0.1977, 0.9589), O at 2i (0.3132, 0.2022, 0.5445) and O at 2i (0.3951, 0.562, 0.7488).", "The search found only far references, which take a large shear, or a shift of over 1.2 Å for some atom or 0.56 Å as a root mean square. A real crystal may well not switch by so long a route.", "With a U this crystal's electrons have several states, which weren't searched again in the reference. That could therefore lie lower, so its energy, the well's depth and the field aren't given as values. Where a reference slides back into the crystal, it is relaxed again from a symmetric filling of the orbitals, which can leave it tens of meV per atom too high."]}, "run_times": {"this_property": ["The learned potential PET-OMat, screening of polarisation-switching paths (18 atoms, 3 paths): 31 s on 4 vCPUs (AMD EPYC).", "r²SCAN+U relaxation, 4 runs (18 atoms, spin-polarised): from 25 s (90 k-points, 2 steps) to 91 s (50 k-points, 19 steps) on 16 vCPUs, summing to 3.0 min.", "r²SCAN+U single point, 3 runs (18 atoms, spin-polarised): from 38 s to 46 s (both of those: 180 k-points) on 16 vCPUs (AMD EPYC), summing to 2.1 min.", "r²SCAN+U relaxation, 2 runs (18 atoms, 50 k-points, spin-polarised): 7.7 min (40 steps) and 21 min (27 steps) on 16 vCPUs (AMD EPYC).", "r²SCAN+U relaxation, with its SCF unconverged (18 atoms, 50 k-points, spin-polarised, 5 steps): 2.8 min on 16 vCPUs (AMD EPYC).", "r²SCAN+U single point with band energies, 2 runs (18 atoms, 180 k-points, spin-polarised): 64 s (bands at 60 k-points) and 2.5 min (bands at 321 k-points) on 16 vCPUs.", "Together these used 11 vCPU-hours."]}}